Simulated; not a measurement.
{"formula": "YZn3Sb3", "space_group": "P6_3/mmc", "property": "Mössbauer parameters", "of": {"nucleus": "121Sb"}, "method": {"name": "r²SCAN+rVV10", "program": "dft", "known_error": "In our tests its isomer shifts missed 16 measured ones by 0.5 mm/s on average, and its quadrupole couplings missed 83 measured ones of various elements, three of them Sb's, by 10% in the median."}, "notes": ["The parameters are for atoms at rest. Velocities are for the γ ray of 37.13 keV. The coupling is eQVzz, for the ground level's tabulated quadrupole moment Q of −543 mb (Stone, IAEA, INDC(NDS)-0833, 2021). A site's number counts its element's sites in the structure's order.", "The isomer shift is against InSb, from the density at the nucleus by a straight line that is fitted to the measured shifts of 16 sites. In our tests that line put InSb itself at +0.47 mm/s, and not at zero. How well it ranks similar crystals hasn't been tested.", "Spin–orbit coupling is left out, which can move the gradients at and beside Sb. In our tests it moved some heavy elements' by next to nothing, and Bi's in Bi₂Se₃ by over half."], "caution": "The crystal's structure or ground state is in some doubt; see the notes after the results.", "values": {"sites": {"Sb1": {"isomer_shift_mm_per_s": 1.6, "quadrupole_coupling_mm_per_s": -4.99, "Vzz_1e21_V_per_m2": 11.4, "asymmetry": 0, "Vzz_axis": "along c (towards a neighbouring Zn)"}, "Sb2": {"isomer_shift_mm_per_s": 1.45, "quadrupole_coupling_mm_per_s": 3.48, "Vzz_1e21_V_per_m2": -7.95, "asymmetry": 0, "Vzz_axis": "along c"}}, "mean_isomer_shift_mm_per_s": 1.5}, "structure": {"cell": {"a": 4.398, "c": 21.589}, "sites": [["Y", "2a", 0, 0, 0], ["Zn", "2c", "1/3", "2/3", 0.25], ["Zn", "4f", "1/3", "2/3", 0.6262], ["Sb", "2d", "1/3", "2/3", 0.75], ["Sb", "4f", "1/3", "2/3", 0.0848]], "relaxed_in": "r²SCAN+rVV10", "starting_structure": "a guess, made by putting other elements into another crystal's structure, and relaxing or resizing it with learned potentials"}, "ground_state": {"method": "r²SCAN+rVV10", "program": "dft", "energy_above_hull_meV_per_atom": 45, "magnetic_order": "none"}, "notes_on_the_results": {"notes": ["By Löwdin's projections, Sb1's valence shell holds 1.77 s and 4.55 p electrons, of which the p orbital along the axis of Vzz holds 1.50 electrons, and the two across it 1.52 each on average; Sb2's valence shell holds 1.67 s and 4.35 p electrons, of which the p orbital along the axis of Vzz holds 1.49 electrons, and the two across it 1.43 each on average. These counts move charge from anions to cations, so they compare only between sites with like neighbours, and to about 0.03 electron. In our tests an imbalance of under 0.2 electron followed the gradient poorly. In a few test crystals an s electron was worth about −19 mm/s of shift, and a p electron +1.", "The remaining notes are on the crystal's structure and ground state.", "In r²SCAN+rVV10, a gap as narrow as this crystal's is often half the real one, or less.", "Spin–orbit coupling takes the ground state's density of states at the Fermi level from 0.00 to 0.06 per eV per atom."]}, "run_times": {"this_property": ["r²SCAN+rVV10 single point with electric field gradients, 2 runs (14 atoms): 10 s (363 k-points) and 19 s (675 k-points) on 16 vCPUs (AMD EPYC).", "r²SCAN+rVV10 single point (14 atoms, 363 k-points): 15 s on 16 vCPUs (AMD EPYC).", "Together these used 12 vCPU-minutes."]}}